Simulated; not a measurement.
{"formula": "CaMg3(CO3)4", "space_group": "R32", "property": "Seebeck coefficient against doping and temperature", "of": {"carriers": "electrons"}, "method": {"name": "Boltzmann equation at a constant relaxation time, on r²SCAN's bands with spin–orbit coupling", "program": "The DFT code and BoltzTraP2 26.3.1"}, "notes": ["BoltzTraP2 interpolated the bands from 59 k-points that symmetry leaves distinct, and misses further points near the edges by about 1 meV.", "Each mass is that of one parabolic band with as many electrons and the same conductivity or Seebeck coefficient.", "The values without an axis are for grains of all orientations side by side.", "While one sign of carrier conducts, the coefficient depends on how the relaxation time changes with energy, and not on its length. The second set of values has scattering in proportion to the density of states, which in doped crystals missed measurements by more, nearly always falling short, and sometimes had the wrong sign.", "Doping only moves the Fermi level in the static crystal's bands, which is crude at 10²¹ per cm³. Phonon drag and polarons are left out, and whether the crystal can be so doped or so heated isn't calculated.", "The remaining notes are on the crystal's structure and ground state.", "The gap in r²SCAN is typically 20 to 30% too narrow, by our tests."], "caution": "Some of these results are doubtful; see the notes after them.", "values": {"net_doping_per_cm3": [1e+18, 1e+19, 1e+20, 1e+21], "seebeck_coefficient_microvolt_per_K": {"300 K": [-609, -411, -222, -84], "600 K": [-724, -526, -331, -159], "900 K": [-786, -588, -391, -204]}, "seebeck_coefficient_with_scattering_by_density_of_states_microvolt_per_K": {"300 K": [-541, -344, -155, -3], "600 K": [-641, -442, -247, -71], "900 K": [-708, -510, -313, -130]}, "seebeck_coefficient_by_axis_microvolt_per_K": {"a": {"300 K": [-607, -410, -219, -76], "600 K": [-715, -517, -322, -148], "900 K": [-777, -579, -382, -194]}, "c": {"300 K": [-613, -416, -228, -102], "600 K": [-744, -546, -351, -180], "900 K": [-805, -607, -409, -220]}}, "conductivity_over_relaxation_time_1e18_per_ohm_m_s": {"300 K": [0.016, 0.16, 1.6, 11], "600 K": [0.01, 0.1, 1.0, 8.1], "900 K": [0.0073, 0.073, 0.72, 6.3]}, "conductivity_over_relaxation_time_by_axis_1e18_per_ohm_m_s": {"a": {"300 K": [0.018, 0.17, 1.7, 11], "600 K": [0.011, 0.11, 1.0, 8.1], "900 K": [0.0073, 0.072, 0.71, 6.1]}, "c": {"300 K": [0.014, 0.14, 1.3, 9.9], "600 K": [0.0097, 0.097, 0.95, 8.1], "900 K": [0.0075, 0.074, 0.74, 6.7]}}, "fermi_level_above_the_conduction_band_bottom_eV": {"300 K": [-0.12, -0.06, 0.01, 0.11], "600 K": [-0.31, -0.19, -0.07, 0.07], "900 K": [-0.54, -0.36, -0.18, 0.02]}, "conductivity_mass_in_electron_masses": {"300 K": [1.7, 1.7, 1.8, 2.6], "600 K": [2.7, 2.7, 2.8, 3.5], "900 K": [3.8, 3.9, 3.9, 4.5]}, "seebeck_mass_in_electron_masses": {"300 K": [2.4, 2.5, 2.5, 2.9], "600 K": [3.0, 3.0, 3.0, 3.3], "900 K": [3.2, 3.2, 3.2, 3.3]}, "highest_power_factor_over_relaxation_time_1e10_W_per_m_K2_s": {"300 K": 8.9, "600 K": 20, "900 K": 26}, "doping_at_that_power_factor_per_cm3": {"300 K": 3e+20, "600 K": 1e+21, "900 K": 1e+21}, "seebeck_coefficient_at_that_power_factor_microvolt_per_K": {"300 K": -146, "600 K": -159, "900 K": -204}, "gap_of_these_bands_eV": 5.69}, "structure": {"cell": {"a": 9.507, "c": 7.773}, "sites": [["Ca", "3a", 0, 0, 0], ["Mg", "9d", 0.5438, 0, 0], ["C", "3b", 0, 0, 0.5], ["C", "9e", 0.4553, 0, 0.5], ["O", "9e", 0.5909, 0, 0.5], ["O", "9e", 0.8649, 0, 0.5], ["O", "18f", 0.0106, 0.2088, 0.1826]], "relaxed_in": "r²SCAN", "starting_structure": "a measured one from the Crystallography Open Database"}, "ground_state": {"method": "r²SCAN", "program": "dft", "energy_above_hull_meV_per_atom": 5, "magnetic_order": "none"}, "notes_on_the_results": {"notes": ["The bands have a gap of 5.69 eV, against a gap of 5.69 eV without spin–orbit coupling.", "Within 0.3 eV of their bottom, the conduction bands have minima at a point near k = (0, 0, 0.71) (2 valleys) and at a point near k = (0.01, 0, 0.81) (2 valleys, 0.19 eV higher). Here k is in the reciprocal axes of the conventional cell. Valleys with a barrier of under 15 meV between them count as one.", "The highest power factor is sought among the dopings of 10¹⁷ to 10²¹ per cm³ that give the coefficient the carriers' own sign, and leave the Fermi level within 0.5 eV of the gap. At 600 and 900 K it is still rising at one of those limits."], "on_the_method": {"known_error": "In our only tests with gaps over 1 eV in r²SCAN, on three oxides and TiCoSb, whose gaps reach 2.2 eV, it fell short of all 14 measured coefficients, typically by a third."}}, "run_times": {"this_property": ["r²SCAN+SOC single point with band energies, 2 runs (20 atoms, 54 k-points): 23 s (bands at 32 k-points) and 40 s (bands at 59 k-points) on 16 vCPUs (AMD EPYC).", "BoltzTraP2, band interpolation and Boltzmann transport (20 atoms, 24 bands, 59 irreducible k-points): 8 s on 4 vCPUs (Intel Xeon).", "BoltzTraP2, band interpolation and search for valleys (20 atoms, 24 bands, 59 irreducible k-points): 3 s on 4 vCPUs (Intel Xeon).", "Together these used 18 vCPU-minutes."]}}